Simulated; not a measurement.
{"formula": "Cu4O(AsO4)2", "space_group": "P-1", "property": "Bader charges", "method": {"name": "r²SCAN+U (U = 3 eV on Cu), with Bader's analysis of the density", "program": "our DFT code", "known_error": "In our tests on over 100 crystals, our DFT code's and VASP's mean charges of an element differed by 0.01 e in the median, and by about 0.3 e at most, in perchlorates, where our DFT code's match a calculation with all the electrons."}, "notes": ["Sites are numbered by element in the order of the structure's list, and are given only where an element's atoms differ by 0.05 e or more.", "A Bader charge is not an oxidation state: in a salt it's usually smaller, and in an alloy it also counts how the atoms share the space.", "Our own script averages the atoms' charges, and gives any maximum of the density on a bond between two like atoms of a non-metal or metalloid to those atoms.", "The remaining notes are on the crystal's structure and ground state.", "In our tests on ten oxides and oxychlorides of divalent Cu, the gap in r²SCAN with a U missed measured ones by 0.4 eV on average, and was from 1.0 too narrow to 0.4 too wide.", "r²SCAN+U can choose the wrong magnetic order, or give one to a crystal that really has none."], "structure": {"cell": {"a": 6.397, "b": 7.685, "c": 8.272, "alpha": 98.87, "beta": 112.4, "gamma": 98.2}, "sites": [["Cu", "2i", 0.0866, 0.3644, 0.2339], ["Cu", "2i", 0.1425, 0.878, 0.5843], ["Cu", "2i", 0.349, 0.8369, 0.0529], ["Cu", "2i", 0.3904, 0.6176, 0.7617], ["As", "2i", 0.1259, 0.2348, 0.8497], ["As", "2i", 0.5012, 0.7128, 0.4149], ["O", "2i", 0.0075, 0.9288, 0.3441], ["O", "2i", 0.0342, 0.7703, 0.0283], ["O", "2i", 0.1621, 0.4414, 0.8094], ["O", "2i", 0.2013, 0.7791, 0.7926], ["O", "2i", 0.2279, 0.3062, 0.4688], ["O", "2i", 0.3412, 0.7192, 0.5372], ["O", "2i", 0.3743, 0.1856, 0.9874], ["O", "2i", 0.3736, 0.5133, 0.2501], ["O", "2i", 0.498, 0.1152, 0.6884]], "relaxed_in": "r²SCAN+U (U = 3 eV on Cu)", "starting_structure": "a measured one from the Crystallography Open Database"}, "values": {"mean_charges_e": {"Cu": 1.28, "As": 2.82, "O": -1.2}, "charges_of_unlike_sites_e": {"Cu1": 1.28, "Cu2": 1.32, "Cu3": 1.26, "Cu4": 1.27, "O1": -1.2, "O2": -1.22, "O3": -1.22, "O4": -1.09, "O5": -1.21, "O6": -1.21, "O7": -1.21, "O8": -1.22, "O9": -1.2}, "mean_basin_volumes_Å3": {"Cu": 10.4, "As": 7.7, "O": 13.8}}, "ground_state": {"method": "r²SCAN+U", "program": "our DFT code", "energy_above_hull_meV_per_atom": 10, "magnetic_order": "antiferromagnetic"}, "run_times": {"this_property": ["Our DFT code, r²SCAN+U single point with Bader charges (60 atoms, 64 k-points, spin-polarised): 2.2 min on 16 vCPUs (AMD EPYC)."]}}